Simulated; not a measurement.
{"material": "amorphous SiO₂/largely crystalline HfO₂ with an oxide layer of 75% Mg and 25% Zr", "family": "dipole layers between amorphous silica and largely crystalline hafnia", "design": {"dopant": "Zr", "codopant": "Mg", "share": 75}, "added_cations_1e14_per_cm2": {"Mg": 5.44, "Zr": 1.81}, "method": "Learned potentials made this structure. NEP89 quenched the two films, and PET-MAD relaxed them, and then, with every mass set to 25 u, melted the middle of the stack at 5000 K, held it at 3200 K for 4.5 ps, cooled it to 1400 K in 9 ps and then to 100 K, and relaxed it. r²SCAN at 500 eV (PAW, Γ point, dipole correction) then relaxed it for up to 12 steps, towards 0.12 eV/Å. Atoms tagged 0 stayed where the potentials put them, and those tagged 2 moved as one body. The undoped stacks' and crystalline oxides' values were calculated beforehand in the DFT code, with the same PAW files. A threshold shift is the vacuum step of a blank, which is the same stack with a layer of HfO₂, less this stack's.", "check_against_measurements": "This method missed its check: for six elements, differences between mean shifts were 0.32 V off, where 0.25 was allowed and predicting no change gives 0.44. That supports a large change's direction, and not its size. The other quantities are unchecked. No measured shift was compared for Zr.", "limits": "There is no silicon channel, gate metal or fixed charge, and the layer was put at the interface by hand. The potentials have no explicit long-range electrostatics. PET-MAD's energies favour large dipoles more than r²SCAN's do, so it probably exaggerates differences between layers. The slab's free faces can set its gap. The melt's height is fixed by an assumed volume for each oxide, which the added thickness mostly repeats.", "note": "This is one small glass. Its step scatters from glass to glass by 0.6 to 1.2 V, depending on the layer, so only the mean of many is a prediction. A state's shares are as the DFT code divides it among the atoms, and another division would give other shares.", "zero_of_the_shifts": "The blank only adds HfO₂ to HfO₂, which should shift nothing, yet its vacuum step lies 0.26 ± 0.05 V from that of the stack with no layer, for an unknown cause. So the zero of these shifts is unsure by about that much, and those from the blank were mostly more negative than the measured ones. This layer's mean shift is negative from the blank and positive from the stack with no layer, so the calculation doesn't show which way it moves a threshold.", "threshold_shift_of_all_cells_V": {"mean": -0.155, "standard_error": 0.074, "cells": 128, "mean_from_the_stack_with_no_layer": 0.11}, "r2SCAN": {"vacuum_step_hafnia_less_silica_eV": -1.932, "slab_gap_eV": 3.989, "highest_filled_state_shares": {"O": 0.95, "Si": 0.04, "Hf": 0.0, "Zr": 0.0, "Mg": 0.01}, "lowest_empty_state_shares": {"O": 0.41, "Si": 0.0, "Hf": 0.57, "Zr": 0.02, "Mg": 0.0}, "threshold_shift_V": -0.454, "largest_force_left_eV_per_angstrom": 0.631, "dopants": {"Mg": {"effective_coordination_number": 4.06, "oxygen_bond_angstrom": 2.012, "share_of_its_oxygens_on_Si": 0.71, "share_of_its_oxygens_on_Hf": 0.48}, "Zr": {"effective_coordination_number": 5.34, "oxygen_bond_angstrom": 2.1, "share_of_its_oxygens_on_Si": 0.36, "share_of_its_oxygens_on_Hf": 0.73}}, "Si_O_Si_bridges": 38, "oxygens_on_one_Si": 19, "O_O_bonds": 0}, "structure_from_the_learned_potentials": {"cell_angstrom": [10.5, 10.5, 28.0], "elements": "O Si Si Si O O O Si O O O Si Si O Si O Si Si Si O Si O O Si O O O Si Si O O O O O Si O O Si O O Si O O O O Si O O Si O O O O Si O Si O O O Si Si O O Si O O O O O O O O Hf O O Hf O O O O Hf O O Hf Hf O Hf O O O Hf O Hf O O O O O Hf O Hf O O O Hf O O Hf O O Hf Hf O O Hf O O O O Hf Hf O O O O Hf O Hf O O Hf O O O Hf O O O Hf O Hf O O Hf Zr O Mg O O O Mg O Zr O O Mg Mg Mg O Mg O O", "tags": "111000111110010001101110010110011100010110000011001010110000011100100001212122111212211222111112212121112212111121222211221111222212112222221121111111111111111111", "positions_angstrom": [[4.173, 5.679, 11.761], [4.884, 2.27, 10.853], [6.365, 7.411, 9.056], [1.159, 3.825, 5.846], [6.919, 7.622, 5.862], [6.469, 1.469, 6.083], [10.071, 4.348, 9.864], [2.956, 4.867, 12.211], [1.422, 2.655, 9.911], [8.325, 9.532, 10.558], [5.31, 0.96, 9.97], [8.874, 3.632, 6.172], [10.361, 4.846, 8.347], [4.278, 9.189, 14.025], [3.841, 4.795, 5.65], [1.033, 4.197, 7.433], [7.846, 0.888, 6.761], [8.979, 10.201, 9.297], [4.596, 9.987, 9.834], [4.77, 3.497, 5.251], [6.509, 2.967, 13.584], [9.827, 1.006, 9.768], [9.192, 9.183, 15.904], [8.081, 8.376, 6.746], [1.217, 0.791, 8.083], [9.77, 10.298, 13.815], [1.856, 8.238, 7.264], [5.767, 8.71, 14.05], [0.909, 1.151, 9.614], [8.982, 2.022, 6.465], [10.392, 9.069, 8.715], [6.014, 2.68, 11.989], [3.836, 9.814, 11.264], [0.093, 2.91, 12.219], [2.26, 1.358, 6.98], [3.602, 4.779, 7.249], [3.718, 9.927, 8.473], [0.592, 3.636, 10.916], [2.317, 4.683, 5.058], [6.52, 4.611, 13.579], [2.776, 0.426, 11.839], [7.567, 8.204, 8.305], [1.594, 2.268, 5.831], [10.159, 4.002, 5.22], [4.715, 6.122, 5.328], [6.066, 3.047, 6.134], [4.446, 3.715, 17.05], [5.6, 8.699, 9.813], [0.318, 7.854, 7.739], [0.245, 6.421, 8.513], [1.586, 0.242, 10.752], [8.157, 9.908, 6.204], [2.095, 0.414, 13.284], [4.162, 3.597, 8.191], [2.881, 4.191, 13.625], [10.023, 6.256, 15.282], [7.372, 3.883, 5.61], [3.384, 2.216, 7.792], [7.768, 0.681, 8.346], [3.17, 9.232, 7.097], [5.41, 7.195, 6.338], [4.42, 3.521, 9.843], [6.836, 6.623, 10.362], [10.279, 9.02, 14.692], [5.585, 6.609, 7.853], [2.811, 0.039, 6.204], [3.544, 1.886, 11.693], [9.612, 7.793, 6.618], [8.996, 4.578, 7.494], [4.389, 8.449, 6.406], [5.712, 3.369, 7.706], [6.17, 7.95, 15.44], [4.21, 0.048, 22.514], [9.567, 5.469, 19.044], [5.683, 0.049, 21.129], [3.085, 10.478, 18.75], [2.918, 8.805, 22.886], [8.203, 7.047, 20.934], [7.076, 6.883, 17.445], [7.017, 8.925, 19.099], [0.379, 1.871, 17.613], [8.206, 3.548, 20.936], [9.523, 8.915, 18.641], [4.211, 3.548, 22.516], [6.795, 5.301, 21.42], [4.362, 5.189, 19.19], [0.594, 5.293, 17.726], [5.678, 7.049, 21.127], [0.112, 1.798, 22.937], [0.111, 8.799, 22.939], [8.102, 0.308, 15.137], [9.61, 1.768, 19.15], [8.34, 3.546, 18.828], [7.072, 1.844, 19.232], [1.807, 7.006, 17.455], [2.957, 0.049, 20.928], [5.358, 8.797, 22.942], [1.787, 8.773, 19.235], [9.462, 3.548, 22.517], [4.282, 1.668, 18.594], [1.544, 5.303, 21.415], [1.824, 1.852, 19.269], [9.791, 3.67, 17.323], [4.165, 10.147, 16.873], [1.548, 1.8, 21.413], [0.427, 7.052, 21.124], [0.794, 5.248, 15.509], [6.798, 1.798, 21.422], [4.32, 8.788, 18.985], [9.07, 1.098, 16.854], [5.705, 8.655, 17.403], [8.448, 7.16, 18.809], [5.682, 3.549, 21.13], [7.037, 5.177, 19.34], [1.547, 8.801, 21.412], [0.432, 0.05, 21.123], [0.109, 5.3, 22.939], [5.356, 5.3, 22.942], [1.406, 0.091, 17.483], [3.259, 3.453, 18.844], [9.46, 7.049, 22.516], [8.209, 0.042, 20.936], [1.855, 5.23, 19.302], [4.574, 6.878, 17.298], [7.97, 2.299, 14.183], [8.17, 0.266, 18.644], [2.955, 3.551, 20.932], [9.465, 0.046, 22.516], [8.169, 5.301, 22.89], [8.172, 1.801, 22.891], [0.639, 8.691, 17.449], [2.915, 5.305, 22.886], [6.355, 7.517, 12.984], [7.178, 3.786, 17.115], [6.796, 8.799, 21.42], [2.951, 7.058, 20.93], [0.43, 3.551, 21.124], [2.919, 1.802, 22.885], [4.208, 7.05, 22.515], [5.359, 1.798, 22.942], [3.256, 7.008, 18.863], [6.752, 0.07, 16.848], [8.169, 8.798, 22.892], [5.774, 5.225, 17.734], [4.969, 1.678, 16.56], [1.232, 9.086, 15.404], [2.926, 10.169, 14.982], [0.49, 2.3, 15.226], [3.15, 1.686, 15.671], [1.806, 3.551, 17.344], [7.119, 8.441, 11.412], [5.574, 2.27, 14.719], [2.11, 3.352, 15.284], [10.132, 7.459, 14.171], [6.861, 9.925, 13.867], [6.041, 5.73, 11.924], [0.322, 1.393, 13.348], [8.656, 3.534, 15.667], [1.665, 4.846, 11.307], [7.022, 6.31, 14.58], [8.694, 5.416, 15.0], [9.901, 6.876, 16.851]]}, "structure_after_r2SCAN": {"cell_angstrom": [10.5, 10.5, 28.0], "elements": "O Si Si Si O O O Si O O O Si Si O Si O Si Si Si O Si O O Si O O O Si Si O O O O O Si O O Si O O Si O O O O Si O O Si O O O O Si O Si O O O Si Si O O Si O O O O O O O O Hf O O Hf O O O O Hf O O Hf Hf O Hf O O O Hf O Hf O O O O O Hf O Hf O O O Hf O O Hf O O Hf Hf O O Hf O O O O Hf Hf O O O O Hf O Hf O O Hf O O O Hf O O O Hf O Hf O O Hf Zr O Mg O O O Mg O Zr O O Mg Mg Mg O Mg O O", "tags": "111000111110010001101110010110011100010110000011001010110000011100100001212122111212211222111112212121112212111121222211221111222212112222221121111111111111111111", "positions_angstrom": [[4.237, 6.061, 11.278], [4.797, 2.229, 10.74], [6.392, 7.39, 9.068], [1.159, 3.825, 5.846], [6.919, 7.622, 5.862], [6.469, 1.469, 6.083], [10.088, 4.308, 9.86], [3.077, 5.226, 11.82], [1.44, 2.605, 10.008], [8.338, 9.552, 10.569], [5.27, 0.941, 9.88], [8.874, 3.632, 6.172], [10.361, 4.846, 8.347], [3.762, 9.325, 13.684], [3.841, 4.795, 5.65], [1.033, 4.197, 7.433], [7.846, 0.888, 6.761], [8.983, 10.193, 9.302], [4.594, 9.952, 9.807], [4.77, 3.497, 5.251], [6.392, 3.014, 13.271], [9.844, 1.0, 9.821], [8.42, 9.115, 15.05], [8.081, 8.376, 6.746], [1.217, 0.791, 8.083], [9.276, 10.481, 13.246], [1.856, 8.238, 7.264], [5.283, 8.928, 13.641], [0.92, 1.129, 9.599], [8.982, 2.022, 6.465], [10.392, 9.069, 8.715], [5.984, 2.753, 11.717], [3.85, 9.76, 11.237], [0.489, 3.298, 12.379], [2.26, 1.358, 6.98], [3.602, 4.779, 7.249], [3.718, 9.927, 8.473], [0.755, 3.784, 10.861], [2.317, 4.683, 5.058], [6.209, 4.604, 13.539], [2.727, 0.356, 11.75], [7.567, 8.204, 8.305], [1.594, 2.268, 5.831], [10.159, 4.002, 5.22], [4.715, 6.122, 5.328], [6.066, 3.047, 6.134], [4.138, 3.889, 16.56], [5.617, 8.693, 9.794], [0.318, 7.854, 7.739], [0.245, 6.421, 8.513], [1.69, 0.11, 10.535], [8.157, 9.908, 6.204], [1.738, 0.531, 13.003], [4.162, 3.597, 8.191], [3.022, 4.555, 13.24], [9.814, 6.448, 14.535], [7.372, 3.883, 5.61], [3.384, 2.216, 7.792], [7.768, 0.681, 8.346], [3.17, 9.232, 7.097], [5.41, 7.195, 6.338], [4.303, 3.525, 9.83], [6.917, 6.635, 10.361], [9.738, 9.163, 14.074], [5.585, 6.609, 7.853], [2.811, 0.039, 6.204], [3.548, 1.79, 11.672], [9.612, 7.793, 6.618], [8.996, 4.578, 7.494], [4.389, 8.449, 6.406], [5.712, 3.369, 7.706], [5.749, 8.513, 15.143], [3.78, 0.224, 21.922], [9.204, 5.651, 18.361], [5.253, 0.225, 20.537], [2.632, 10.72, 18.233], [2.488, 8.981, 22.294], [7.773, 7.223, 20.342], [6.893, 6.747, 16.621], [6.589, 8.977, 18.53], [0.015, 2.011, 16.883], [7.776, 3.724, 20.344], [9.071, 9.023, 17.951], [3.78, 3.724, 21.924], [6.365, 5.477, 20.828], [3.95, 5.373, 18.631], [0.252, 5.444, 17.036], [5.248, 7.225, 20.534], [-0.319, 1.974, 22.345], [-0.319, 8.975, 22.347], [7.572, 0.478, 14.558], [9.195, 1.965, 18.474], [7.996, 3.697, 18.238], [6.683, 2.021, 18.673], [1.508, 7.174, 16.855], [2.527, 0.225, 20.336], [4.928, 8.973, 22.35], [1.332, 8.955, 18.675], [9.032, 3.724, 21.925], [3.862, 1.88, 18.127], [1.114, 5.479, 20.823], [1.376, 2.059, 18.651], [9.419, 3.823, 16.664], [3.754, 10.432, 16.411], [1.118, 1.976, 20.821], [-0.004, 7.227, 20.532], [0.524, 5.378, 14.783], [6.368, 1.974, 20.83], [3.835, 9.021, 18.518], [8.79, 0.985, 16.25], [5.201, 9.04, 16.965], [7.997, 7.257, 18.168], [5.252, 3.725, 20.537], [6.653, 5.418, 18.755], [1.117, 8.977, 20.82], [0.002, 0.226, 20.531], [-0.321, 5.476, 22.347], [4.926, 5.476, 22.35], [1.101, 0.244, 16.87], [2.82, 3.663, 18.241], [9.03, 7.225, 21.924], [7.778, 0.218, 20.344], [1.427, 5.382, 18.683], [4.339, 7.13, 16.865], [7.926, 2.474, 13.672], [7.811, 0.442, 18.058], [2.525, 3.727, 20.34], [9.035, 0.222, 21.923], [7.739, 5.477, 22.298], [7.741, 1.977, 22.299], [0.275, 8.826, 16.892], [2.485, 5.48, 22.294], [6.031, 7.601, 12.879], [6.8, 3.866, 16.587], [6.366, 8.975, 20.827], [2.521, 7.234, 20.338], [-0.0, 3.727, 20.532], [2.489, 1.977, 22.293], [3.777, 7.226, 21.922], [4.929, 1.974, 22.35], [2.89, 7.181, 18.313], [6.353, 0.333, 16.468], [7.739, 8.974, 22.3], [5.399, 5.377, 17.18], [4.646, 1.923, 16.134], [0.629, 9.316, 14.917], [2.46, 10.396, 14.706], [0.215, 2.235, 14.803], [2.969, 2.026, 15.056], [1.475, 3.745, 16.622], [6.995, 8.664, 11.447], [5.692, 1.961, 14.347], [1.691, 3.504, 14.458], [9.91, 7.645, 13.427], [6.369, 10.068, 13.141], [6.032, 5.832, 11.898], [-0.055, 1.464, 12.941], [8.186, 3.913, 15.078], [1.792, 5.049, 10.919], [6.902, 6.908, 14.604], [8.439, 5.688, 14.284], [9.673, 7.056, 16.108]]}, "run_times": ["melt and quench of 2 cells with the learned potential PET-MAD, 64 runs (162 atoms): 2,016 to 4,498 s each on 4 vCPUs (AMD EPYC, Intel Xeon).", "r²SCAN relaxation, 128 runs (162 atoms): 100 to 1,011 s each on 16 vCPUs (AMD EPYC, Intel Xeon).", "HSE06 single point, 4 runs (162 atoms): 415 to 846 s each on 16 vCPUs (AMD EPYC, Intel Xeon)."]}